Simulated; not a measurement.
{"formula": "CsFe2S3", "space_group": "Cmcm", "property": "lattice thermal conductivity", "of": {"temperature_K": 300}, "method": {"name": "the phonons' Boltzmann equation with three-phonon, four-phonon and isotope scattering but none by spins, and wave-like tunnelling between branches, on forces from r²SCAN+rVV10", "program": "The DFT code, phono3py 4.13 and FourPhonon 1.3, with our own scripts for the force constants", "known_error": "In our test of r²SCAN near 300 K on 44 crystals that are bonded in three dimensions, it lay typically 13% above single crystals' measured values and 50% above polycrystals', and one in ten was off by a factor of 2. None of those was a metal or a magnet, or held hydrogen."}, "notes": ["The conductivity is a mean over directions, for the perfect lattice as it is at 0 K, whether or not that survives to this temperature.", "The force constants were fitted to the forces in 58 randomly displaced supercells, with Born charges found by perturbation theory with PBEsol+U, on the crystal as relaxed in that, with a U of 3.5 eV on Fe.", "The strongest bonds set the cubic forces' share, which says little of a loosely held atom.", "The carriers' medians are weighted by the heat that each mode carries, and that of the free path needn't be the product of the other two. These medians follow whichever modes still carry the heat, so more scattering can raise them.", "The carriers' speed along a direction is only its part that way, and the figures that name no direction are of the mean.", "Branches are counted from the lowest at each wavevector.", "The phonons' mesh has 770 wavevectors, and a listed mode's share of the heat is that of all its equivalent wavevectors together. The modes nearest Γ also stand for the longer waves that the mesh misses, so their shares, and those of the lowest frequencies, depend on the mesh.", "Tunnelling between branches is in the conductivity, and is left out of the shares of the heat and of the medians.", "An element's sites are numbered in the order in which the structure lists them.", "The heat capacity and the diffusivity too are the vibrations' alone.", "Wavevectors q are in the reciprocal axes of the conventional cell.", "The remaining notes are on the crystal's structure and ground state.", "Without a U, the gap in r²SCAN+rVV10 of a compound with moments on an open d shell can be several times too narrow.", "r²SCAN+rVV10 can choose the wrong magnetic order, or give one to a crystal that really has none."], "values": {"conductivity_W_per_m_K": 2.2, "conductivity_by_axis_W_per_m_K": {"a": 1.0, "b": 0.72, "c": 4.8}, "isotopically_pure_conductivity_W_per_m_K": 2.2, "conductivity_in_100_nm_grains_W_per_m_K": 1.8, "conductivity_by_axis_within_one_100_nm_grain_W_per_m_K": {"a": 0.76, "b": 0.52, "c": 4.0}, "frequency_below_which_heat_is_carried_in_100_nm_grains_cm-1": {"50%": 72, "90%": 179}, "percent_of_heat_by_the_lowest_three_branches_in_100_nm_grains": 43, "lattice_thermal_diffusivity_mm2_per_s": 1.4, "isochoric_heat_capacity_MJ_per_m3_K": 1.52, "heat_carriers": {"median_free_path_nm": 14, "median_speed_km_per_s": 2.0, "median_lifetime_ps": 6.2, "percent_of_heat_capacity_that_carries_half_the_heat": 2.8}, "heat_carriers_along_the_best_direction": {"median_speed_km_per_s": 2.2, "median_lifetime_ps": 4.4, "percent_of_heat_capacity_that_carries_half_the_heat": 2.4}, "heat_carriers_along_the_worst_direction": {"median_speed_km_per_s": 1.1, "median_lifetime_ps": 15, "percent_of_heat_capacity_that_carries_half_the_heat": 0.34}, "frequency_below_which_heat_is_carried_cm-1": {"50%": 49, "90%": 179}, "percent_of_heat_by_frequency_cm-1": {"0 to 20": 14, "20 to 40": 27, "40 to 60": 14, "60 to 80": 6, "80 to 100": 10, "100 to 120": 4, "120 to 140": 5, "140 to 160": 8, "160 to 180": 5, "180 to 200": 3, "over 200": 5}, "percent_of_heat_by_branch": {"1": 16, "2": 17, "3": 19, "4": 3, "5": 1, "6": 0, "7 to 36": 45}, "modes_that_carry_the_most_heat": [{"branch": 3, "at": "q = (0, 1/5, 1/11)", "equivalent_wavevectors": 4, "frequency_cm-1": 27, "speed_km_per_s": 3.9, "lifetime_ps": 26, "percent_of_heat": 2.4}, {"branch": 3, "at": "q = (0, 0, 1/11)", "equivalent_wavevectors": 2, "frequency_cm-1": 25, "speed_km_per_s": 4.3, "lifetime_ps": 36, "percent_of_heat": 2.2}, {"branch": 3, "at": "q = (1/7, 0, 0)", "equivalent_wavevectors": 2, "frequency_cm-1": 15, "speed_km_per_s": 3.0, "lifetime_ps": 74, "percent_of_heat": 2.0}, {"branch": 3, "at": "q = (1/7, 1/5, 1/11)", "equivalent_wavevectors": 8, "frequency_cm-1": 33, "speed_km_per_s": 3.7, "lifetime_ps": 14, "percent_of_heat": 2.0}, {"branch": 3, "at": "q = (0, 1/5, 0)", "equivalent_wavevectors": 2, "frequency_cm-1": 14, "speed_km_per_s": 2.3, "lifetime_ps": 72, "percent_of_heat": 1.4}, {"branch": 2, "at": "q = (1/7, 0, 1/11)", "equivalent_wavevectors": 4, "frequency_cm-1": 16, "speed_km_per_s": 2.0, "lifetime_ps": 58, "percent_of_heat": 1.4}, {"branch": 3, "at": "q = (1/7, 0, 1/11)", "equivalent_wavevectors": 4, "frequency_cm-1": 30, "speed_km_per_s": 4.0, "lifetime_ps": 14, "percent_of_heat": 1.3}, {"branch": 2, "at": "q = (1/7, 1/5, 1/11)", "equivalent_wavevectors": 8, "frequency_cm-1": 20, "speed_km_per_s": 2.0, "lifetime_ps": 25, "percent_of_heat": 1.0}], "heat_capacity_weighted_anharmonic_linewidth_percent_of_frequency": 1.9, "cubic_forces_at_classical_thermal_displacements_percent_of_harmonic": 20, "four_phonon_percent_of_heat_carrying_phonons_scattering": 12, "tunnelling_percent_of_conductivity": 4}, "structure": {"cell": {"a": 9.443, "b": 11.457, "c": 5.501}, "sites": [["Cs", "4c", 0, 0.1656, 0.25], ["Fe", "8e", 0.3594, 0, 0], ["S", "4c", 0, 0.614, 0.25], ["S", "8g", 0.2325, 0.8918, 0.25]], "relaxed_in": "r²SCAN+rVV10", "starting_structure": "a measured one from the Crystallography Open Database"}, "ground_state": {"method": "r²SCAN+rVV10", "program": "dft", "energy_above_hull_meV_per_atom": 0, "magnetic_order": "antiferromagnetic"}, "notes_on_the_results": {"notes": ["The forces are those of the antiferromagnetic state that was calculated, at 0 K. Its spins then have less symmetry than the crystal, so the fit averages the force constants over their domains, and misses the harmonic forces by 0.3%. Heat that the spins carry is left out, and so is their scattering of phonons. That scattering would lower the lattice's part, above all where the spins are disordered. In our test at 300 K, MnF₂, MnO and MnTe, and NiO and Fe₂O₃ with a U, came out at 0.7 to 1.4 times their measured conductivities, but Cr₂O₃ at 3.4 times.", "The conductivity would be 16% higher without four-phonon scattering, and 5% lower in the relaxation-time approximation.", "Our own correction for the longest sound waves, which phono3py's mesh samples poorly, gives 8% of the conductivity.", "The grains' walls are taken to scatter every phonon. The conductivity in grains includes 0.09 W/(m K) of tunnelling, which was calculated again with the walls' scattering added to the modes' widths. The values by axis within one grain include tunnelling.", "Tunnelling isn't calculated again for the mean values without four-phonon scattering and with one isotope of each element, but is held at 0.09 W/(m K).", "By the fitted force constants, the lowest optical mode at Γ is 39 cm⁻¹, with 47% of its kinetic energy on Cs, 34% on S (29% on S2) and 19% on Fe; and the lowest mode of the waves that double the cell, at q = (1/2, 1/2, 0), is 22 cm⁻¹, with 37% of its kinetic energy on Fe, 34% on Cs and 29% on S (18% on S2 and 11% on S1). Under 40 cm⁻¹ the fit can be off by tens of cm⁻¹, and can hide a weak instability. A mode can be low because its atoms are heavy, so these shares needn't show which atom is held most loosely.", "A separate calculation of its harmonic spectrum, by frozen waves, found no imaginary mode at its own wavevectors."]}, "run_times": {"this_property": ["Drawing of randomly displaced supercells: 2 s on 4 vCPUs (AMD EPYC).", "r²SCAN+rVV10 single point, 62 runs (spin-polarised): from 23 s (72 atoms, 3 k-points) to 1.9 min (120 atoms, 6 k-points) on 16 vCPUs, summing to 55 min.", "PBEsol+U single point (24 atoms, 18 k-points, spin-polarised): 29 s on 4 vCPUs (AMD EPYC).", "PBEsol+U single point (24 atoms, 72 k-points, spin-polarised): 21 s on 16 vCPUs (AMD EPYC).", "PBEsol+U relaxation (24 atoms, 18 k-points, spin-polarised, 5 steps): 21 s on 16 vCPUs (AMD EPYC).", "PBEsol+U single point with band energies, 3 runs (24 atoms, 72 k-points, spin-polarised): from 27 s (bands at 18 k-points) to 51 s (bands at 58 k-points) on 16 vCPUs (AMD EPYC), summing to 1.9 min.", "PBEsol+U DFPT permittivity and Born charges with their ground state (24 atoms, 48 k-points, further k-points of its own for the field's response, spin-polarised): 2.4 min on 16 vCPUs (AMD EPYC).", "phono3py and FourPhonon, phonon Boltzmann transport with three-phonon scattering and randomly sampled four-phonon processes, after a fit of force constants to given forces (12 atoms, 770 three-phonon q-points): 3.8 min on 16 vCPUs (AMD EPYC).", "Together these used 17 vCPU-hours."]}}